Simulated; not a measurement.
{"material": "amorphous SiO₂/largely crystalline HfO₂ with an oxide layer of 75% Ga and 25% Nd", "family": "dipole layers between amorphous silica and largely crystalline hafnia", "design": {"dopant": "Ga", "codopant": "Nd", "share": 25}, "added_cations_1e14_per_cm2": {"Ga": 5.44, "Nd": 1.81}, "method": "Learned potentials made this structure. NEP89 quenched the two films, and PET-MAD relaxed them, and then, with every mass set to 25 u, melted the middle of the stack at 5000 K, held it at 3200 K for 4.5 ps, cooled it to 1400 K in 9 ps and then to 100 K, and relaxed it. r²SCAN in our DFT code at 500 eV (PAW, Γ point, dipole correction) then relaxed it for up to 12 steps, towards 0.12 eV/Å. Atoms tagged 0 stayed where the potentials put them, and those tagged 2 moved as one body. The undoped stacks' and crystalline oxides' values were calculated beforehand in our DFT code, with the same PAW files. A threshold shift is the vacuum step of a blank, which is the same stack with a layer of HfO₂, less this stack's. The learned potential is poor for open 4f shells, so it melted La in place of Nd, and only the DFT relaxation tells the two apart. There Nd is trivalent, with its 4f electrons held in the core, so their levels are left out of the gap.", "check_against_measurements": "This method missed its check: for six elements, differences between mean shifts were 0.32 V off, where 0.25 was allowed and predicting no change gives 0.44. That supports a large change's direction, and not its size. The other quantities are unchecked. No measured shift was compared for Ga. No measured shift was compared for Nd.", "limits": "There is no silicon channel, gate metal or fixed charge, and the layer was put at the interface by hand. The potentials have no explicit long-range electrostatics. PET-MAD's energies favour large dipoles more than r²SCAN's do, so it probably exaggerates differences between layers. The slab's free faces can set its gap. The melt's height is fixed by an assumed volume for each oxide, which the added thickness mostly repeats.", "note": "This is one small glass. Its step scatters from glass to glass by 0.6 to 1.2 V, depending on the layer, so only the mean of many is a prediction. A state's shares are as our DFT code divides it among the atoms, and another division would give other shares.", "caution": "Some of these results are doubtful; see the notes after them.", "zero_of_the_shifts": "The blank only adds HfO₂ to HfO₂, which should shift nothing, yet its vacuum step lies 0.26 ± 0.05 V from that of the stack with no layer, for an unknown cause. So the zero of these shifts is unsure by about that much, and those from the blank were mostly more negative than the measured ones. This layer's mean shift is negative from the blank and positive from the stack with no layer, so the calculation doesn't show which way it moves a threshold.", "threshold_shift_of_all_cells_V": {"mean": -0.177, "standard_error": 0.075, "cells": 128, "mean_from_the_stack_with_no_layer": 0.088}, "r2SCAN": {"vacuum_step_hafnia_less_silica_eV": -2.018, "slab_gap_eV": 4.291, "highest_filled_state_shares": {"O": 0.94, "Si": 0.0, "Hf": 0.03, "Ga": 0.0, "Nd": 0.02}, "lowest_empty_state_shares": {"O": 0.56, "Si": 0.01, "Hf": 0.28, "Ga": 0.13, "Nd": 0.02}, "threshold_shift_V": 0.426, "largest_force_left_eV_per_angstrom": 0.109, "dopants": {"Ga": {"effective_coordination_number": 3.98, "oxygen_bond_angstrom": 1.846, "share_of_its_oxygens_on_Si": 0.45, "share_of_its_oxygens_on_Hf": 0.5}, "Nd": {"effective_coordination_number": 5.81, "oxygen_bond_angstrom": 2.403, "share_of_its_oxygens_on_Si": 0.31, "share_of_its_oxygens_on_Hf": 0.62}}, "Si_O_Si_bridges": 43, "oxygens_on_one_Si": 10, "O_O_bonds": 0}, "structure_from_the_learned_potentials": {"cell_angstrom": [10.5, 10.5, 29.0], "elements": "O O O Si O Si O Si O O O Si Si O Si O Si O O Si O O O Si Si O O O Si Si O Si O Si O Si O Si O Si O O Si O Si O O O O Si O O O O O O O O O O Si O Si O Si O O O O O Si O O O O O Hf O Hf Hf Hf Hf O O O O Hf O O Hf O O Hf O O Hf O O Hf O O O Hf O O O O Hf O Hf Hf O O O Hf O Hf O Hf O Hf O O Hf O O O O O O O O O O Hf Hf O Hf O Hf O O Hf O O O O O O O Ga O O Ga Nd O Ga Nd O O O Ga Ga Ga", "tags": "00010110010111000001011011011100011010101001101101001010110000110101000111112111221121212222221222112111212122122211121211122221211211212212211211111111111111111111", "positions_angstrom": [[5.747, 2.725, 7.762], [1.735, 3.892, 5.793], [0.318, 4.396, 7.939], [6.085, 3.29, 9.273], [6.294, 5.914, 7.622], [5.402, 1.566, 11.561], [1.506, 3.88, 10.382], [0.259, 4.372, 6.312], [9.318, 0.576, 5.531], [5.57, 5.518, 13.419], [5.131, 6.697, 5.526], [9.704, 8.398, 11.263], [0.652, 4.894, 9.463], [3.858, 1.029, 11.387], [8.843, 1.992, 6.192], [10.344, 5.91, 5.909], [7.461, 5.685, 8.724], [9.013, 8.357, 6.171], [1.593, 8.544, 7.895], [6.793, 7.967, 10.711], [6.5, 4.325, 5.571], [5.616, 8.834, 9.999], [10.106, 9.608, 12.23], [5.953, 2.95, 6.173], [1.602, 7.863, 9.344], [6.517, 7.604, 12.266], [3.918, 0.04, 8.758], [9.789, 5.239, 10.376], [9.581, 5.505, 11.985], [4.232, 8.945, 9.131], [9.634, 3.344, 5.702], [9.035, 6.769, 6.373], [1.346, 0.962, 8.564], [2.603, 1.174, 12.44], [6.328, 0.504, 12.364], [6.416, 5.857, 5.992], [0.285, 8.374, 10.092], [2.049, 9.017, 6.413], [6.151, 1.938, 10.181], [10.226, 0.905, 8.594], [7.022, 6.533, 10.008], [4.352, 7.884, 7.865], [3.193, 3.701, 6.521], [1.523, 6.263, 9.286], [6.965, 6.374, 13.26], [0.735, 9.336, 5.555], [2.985, 8.385, 10.037], [5.279, 2.858, 12.566], [9.304, 1.963, 7.76], [7.588, 0.65, 13.409], [8.743, 6.346, 7.946], [9.842, 10.011, 7.868], [1.139, 1.043, 11.799], [4.4, 3.028, 5.608], [8.236, 8.707, 10.649], [3.531, 5.275, 7.002], [5.109, 4.307, 10.126], [2.564, 2.665, 13.062], [7.236, 1.981, 5.856], [2.794, 10.474, 6.52], [9.833, 9.723, 6.268], [7.792, 6.409, 5.418], [10.084, 0.64, 11.688], [8.924, 1.266, 12.643], [3.943, 6.858, 6.628], [9.712, 0.898, 10.137], [7.516, 4.09, 9.041], [9.844, 7.114, 12.238], [2.828, 7.73, 5.815], [3.059, 2.506, 7.643], [2.815, 0.906, 7.873], [7.734, 9.759, 14.166], [8.309, 1.333, 17.272], [1.874, 9.517, 16.137], [3.162, 3.904, 15.503], [0.204, 10.492, 18.459], [0.518, 5.676, 23.152], [8.842, 6.083, 18.74], [7.796, 2.854, 16.066], [0.761, 1.724, 19.379], [2.269, 8.34, 22.047], [7.517, 5.677, 23.152], [7.881, 10.126, 19.108], [3.956, 3.107, 17.809], [7.519, 6.929, 21.568], [7.573, 6.934, 14.649], [9.268, 8.34, 22.05], [7.37, 3.547, 18.096], [7.516, 4.205, 21.764], [5.765, 3.089, 22.054], [0.517, 9.455, 21.764], [9.266, 4.529, 23.579], [7.519, 0.424, 23.158], [7.516, 1.678, 21.576], [5.519, 0.73, 18.486], [0.518, 0.423, 23.158], [5.772, 9.777, 23.579], [2.268, 4.526, 23.582], [2.22, 4.329, 17.354], [2.301, 2.925, 19.972], [7.52, 9.458, 21.761], [3.916, 8.617, 18.009], [9.431, 4.218, 18.231], [0.745, 2.868, 17.738], [5.762, 1.721, 23.53], [2.56, 0.517, 19.11], [2.266, 6.969, 23.52], [0.26, 6.911, 19.442], [5.767, 6.972, 23.522], [4.016, 5.676, 23.15], [5.404, 4.683, 17.612], [4.014, 4.203, 21.762], [9.266, 9.775, 23.582], [9.269, 1.719, 23.53], [3.625, 5.806, 14.756], [3.532, 5.482, 18.486], [7.46, 7.716, 19.14], [2.265, 1.716, 23.533], [1.955, 9.333, 18.113], [5.765, 4.531, 23.576], [4.039, 1.894, 19.416], [5.782, 2.792, 19.98], [2.994, 0.252, 13.708], [2.265, 3.086, 22.057], [0.517, 6.928, 21.567], [4.018, 6.929, 21.567], [2.27, 9.774, 23.577], [9.324, 2.654, 19.73], [9.27, 6.97, 23.524], [9.285, 8.189, 19.97], [1.855, 5.871, 16.036], [0.517, 1.676, 21.575], [2.192, 7.959, 19.855], [3.006, 7.715, 14.438], [9.266, 3.088, 22.056], [4.176, 7.14, 19.408], [4.014, 1.677, 21.575], [5.77, 8.34, 22.048], [0.695, 7.796, 17.746], [4.02, 0.424, 23.157], [4.022, 9.456, 21.763], [4.724, 10.299, 15.786], [7.353, 1.616, 19.249], [0.518, 4.203, 21.765], [5.978, 3.579, 15.968], [6.757, 8.533, 17.21], [4.923, 5.986, 16.205], [9.238, 8.905, 16.356], [0.173, 4.715, 12.861], [5.748, 8.374, 19.973], [4.818, 4.551, 11.931], [7.184, 1.794, 14.484], [3.212, 5.181, 12.656], [5.323, 9.71, 17.433], [0.579, 7.615, 15.398], [9.239, 4.165, 16.276], [7.623, 8.547, 15.502], [4.494, 2.171, 14.84], [8.043, 5.345, 12.532], [0.746, 5.137, 18.7], [6.027, 6.177, 18.856], [3.312, 9.436, 14.951], [1.767, 4.095, 12.19], [9.068, 10.156, 17.68]]}, "structure_after_r2SCAN": {"cell_angstrom": [10.5, 10.5, 29.0], "elements": "O O O Si O Si O Si O O O Si Si O Si O Si O O Si O O O Si Si O O O Si Si O Si O Si O Si O Si O Si O O Si O Si O O O O Si O O O O O O O O O O Si O Si O Si O O O O O Si O O O O O Hf O Hf Hf Hf Hf O O O O Hf O O Hf O O Hf O O Hf O O Hf O O O Hf O O O O Hf O Hf Hf O O O Hf O Hf O Hf O Hf O O Hf O O O O O O O O O O Hf Hf O Hf O Hf O O Hf O O O O O O O Ga O O Ga Nd O Ga Nd O O O Ga Ga Ga", "tags": "00010110010111000001011011011100011010101001101101001010110000110101000111112111221121212222221222112111212122122211121211122221211211212212211211111111111111111111", "positions_angstrom": [[5.747, 2.725, 7.762], [1.735, 3.892, 5.793], [0.318, 4.396, 7.939], [6.088, 3.308, 9.234], [6.294, 5.914, 7.622], [5.337, 1.639, 11.439], [1.493, 3.879, 10.33], [0.259, 4.372, 6.312], [9.318, 0.576, 5.531], [5.575, 5.585, 13.239], [5.131, 6.697, 5.526], [9.742, 8.442, 11.258], [0.669, 4.926, 9.434], [3.774, 1.245, 11.143], [8.843, 1.992, 6.192], [10.344, 5.91, 5.909], [7.461, 5.685, 8.724], [9.013, 8.357, 6.171], [1.593, 8.544, 7.895], [6.837, 8.011, 10.655], [6.5, 4.325, 5.571], [5.665, 8.874, 9.941], [10.127, 9.664, 12.231], [5.953, 2.95, 6.173], [1.648, 7.87, 9.346], [6.562, 7.674, 12.209], [3.918, 0.04, 8.758], [9.821, 5.33, 10.342], [9.607, 5.56, 11.951], [4.258, 8.956, 9.113], [9.634, 3.344, 5.702], [9.035, 6.769, 6.373], [1.346, 0.962, 8.564], [2.605, 1.35, 12.292], [6.18, 0.515, 12.24], [6.416, 5.857, 5.992], [0.361, 8.393, 10.132], [2.049, 9.017, 6.413], [6.199, 1.964, 10.126], [10.226, 0.905, 8.594], [7.031, 6.551, 9.996], [4.352, 7.884, 7.865], [3.193, 3.701, 6.521], [1.571, 6.273, 9.261], [6.991, 6.404, 13.15], [0.735, 9.336, 5.555], [3.032, 8.385, 10.038], [5.271, 2.937, 12.444], [9.304, 1.963, 7.76], [7.465, 0.667, 13.247], [8.743, 6.346, 7.946], [9.842, 10.011, 7.868], [1.072, 1.176, 11.849], [4.4, 3.028, 5.608], [8.294, 8.727, 10.593], [3.531, 5.275, 7.002], [5.068, 4.325, 9.999], [2.611, 2.812, 12.964], [7.236, 1.981, 5.856], [2.794, 10.474, 6.52], [9.833, 9.723, 6.268], [7.792, 6.409, 5.418], [10.051, 0.695, 11.679], [8.821, 1.311, 12.542], [3.943, 6.858, 6.628], [9.707, 0.889, 10.122], [7.516, 4.09, 9.041], [9.866, 7.169, 12.263], [2.828, 7.73, 5.815], [3.059, 2.506, 7.643], [2.815, 0.906, 7.873], [7.679, 9.734, 13.874], [8.475, 1.6, 16.889], [1.981, 9.77, 15.779], [3.25, 4.148, 15.177], [0.323, 10.732, 18.062], [0.64, 5.968, 22.709], [8.956, 6.308, 18.314], [7.867, 3.077, 15.657], [0.877, 1.974, 18.953], [2.391, 8.633, 21.605], [7.638, 5.969, 22.709], [8.016, 10.425, 18.719], [4.077, 3.276, 17.354], [7.64, 7.221, 21.126], [7.613, 6.929, 14.539], [9.389, 8.632, 21.608], [7.487, 3.77, 17.653], [7.637, 4.497, 21.322], [5.886, 3.382, 21.612], [0.638, 9.748, 21.322], [9.387, 4.821, 23.137], [7.64, 0.717, 22.715], [7.637, 1.971, 21.134], [5.647, 0.959, 18.123], [0.639, 0.716, 22.716], [5.894, 10.07, 23.137], [2.389, 4.819, 23.139], [2.313, 4.544, 17.001], [2.421, 3.203, 19.518], [7.642, 9.75, 21.318], [4.021, 8.836, 17.607], [9.537, 4.445, 17.773], [0.838, 3.088, 17.308], [5.884, 2.013, 23.088], [2.672, 0.775, 18.71], [2.387, 7.261, 23.077], [0.367, 7.137, 19.017], [5.889, 7.264, 23.079], [4.138, 5.969, 22.708], [5.503, 4.897, 17.223], [4.135, 4.496, 21.319], [9.387, 10.068, 23.14], [9.39, 2.011, 23.088], [3.678, 6.014, 14.456], [3.643, 5.664, 18.135], [7.574, 7.877, 18.789], [2.386, 2.009, 23.09], [2.064, 9.576, 17.747], [5.886, 4.823, 23.134], [4.163, 2.134, 18.995], [5.89, 3.091, 19.536], [3.168, 0.444, 13.488], [2.387, 3.379, 21.614], [0.638, 7.22, 21.124], [4.139, 7.222, 21.124], [2.391, 10.067, 23.135], [9.452, 2.94, 19.325], [9.391, 7.262, 23.081], [9.404, 8.439, 19.536], [1.914, 6.093, 15.701], [0.639, 1.969, 21.132], [2.308, 8.213, 19.447], [3.055, 7.932, 14.102], [9.387, 3.381, 21.613], [4.29, 7.355, 18.987], [4.136, 1.97, 21.132], [5.892, 8.633, 21.605], [0.818, 8.033, 17.354], [4.141, 0.716, 22.715], [4.143, 9.749, 21.321], [4.849, 10.491, 15.499], [7.487, 1.876, 18.842], [0.639, 4.496, 21.322], [6.07, 3.843, 15.56], [6.883, 8.706, 16.927], [4.989, 6.259, 15.897], [9.367, 9.122, 15.975], [0.187, 4.756, 12.816], [5.849, 8.624, 19.542], [4.802, 4.628, 11.775], [7.056, 1.779, 14.343], [3.211, 5.347, 12.417], [5.475, 9.909, 17.129], [0.736, 7.904, 15.047], [9.333, 4.37, 15.831], [7.735, 8.594, 15.251], [4.536, 2.32, 14.669], [8.062, 5.364, 12.44], [0.831, 5.359, 18.305], [6.13, 6.365, 18.514], [3.469, 9.602, 14.67], [1.776, 4.203, 12.107], [9.186, 10.393, 17.282]]}, "notes_on_the_results": {"known_limit": "Where our DFT code holds a lanthanide's 4f shell in the core, it uses pslibrary's PAW files with an added f projector. That projector was set by agreement with VASP, so a repeat in VASP isn't wholly independent. "}, "run_times": ["melt and quench of 2 cells with the learned potential PET-MAD, 64 runs (164 atoms): 2,640 to 5,559 s each on 4 vCPUs (AMD EPYC, Intel Xeon).", "r²SCAN relaxation in our DFT code, 128 runs (164 atoms): 117 to 1,167 s each on 16 vCPUs (AMD EPYC, Intel Xeon).", "HSE06 single point in our DFT code, 4 runs (164 atoms): 481 to 775 s each on 16 vCPUs (AMD EPYC, Intel Xeon)."]}